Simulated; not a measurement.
{"formula": "ZrNbO4", "space_group": "I4_1md", "property": "optical response and colour of a metal", "method": {"name": "r²SCAN", "program": "dft", "known_error": "In our tests on 21 metals, its reflectance near 633 nm missed the measured one by 4 percentage points in the median, but by 19 to 28 in copper, TiN and AuAl₂, and in an earlier test by 38 in VN."}, "notes": ["The spectrum is that of independent particles, without local fields or spin–orbit coupling. The free electrons' damping isn't calculated, but taken as 0.1 eV. The transitions between bands are smeared by 0.1 eV, and their lifetimes, which would smooth peaks and dips, are left out.", "A reflectance is a flat surface's at normal incidence, and the colour is that of its mirror reflection in daylight. They and ε are means over polarisations. The film is free-standing and has that mean ε, and the sunlight is AM1.5G. The sphere is far smaller than the wavelength, and a value for a range is a mean over photon energy. The dip is the lowest clear local minimum from 390 to 750 nm, and its place is only rough.", "These are the figures of the magnetic order that is given, and can change much with that order. The plasma energy and colour can be far off if the moments are false.", "The lowest plasmon is taken as the first energy at which ε₁ rises through zero with an ε₂ under 2, or under 5 if that zero is sharp. The strongest peak of energy loss can lie far higher. Over 8 eV ε₁ often grazes zero, so the plasmon can be many eV wide, and another zero could have counted. Its energy hasn't been tested against measurement.", "The remaining notes are on the crystal's structure and ground state.", "Without a U, r²SCAN can turn an insulating oxide or halide with moments into a metal.", "r²SCAN can give a metal moments that are too large, or that the real one lacks, and can choose the wrong order."], "values": {"unscreened_plasma_energy_of_free_electrons_eV": 1.53, "least_unscreened_plasma_energy_over_polarisations_eV": 1.44, "polarisation_of_plasmon_and_onset": "along c", "lowest_plasmon_eV": 14.44, "interband_onset_eV": null, "reflectance_percent": {"450 nm": 10, "550 nm": 8, "633 nm": 9, "650 nm": 8}, "permittivity_at_633_nm": {"ε1": 2.4, "ε2": 1.6}, "dip_in_reflectance": {"wavelength_nm": 710, "reflectance_percent": 6}, "interband_ε2": {"0.5 eV": 32, "0.75 eV": 15, "1 eV": 4.8, "1.25 eV": 4.1, "1.5 eV": 1.8, "2 eV": 1.5, "3 eV": 0.26, "5 eV": 4.7}, "colour_CIELAB": {"L*": 35, "a*": 5, "b*": -4, "C*": 6}, "sunlight_absorbed_by_an_opaque_piece_percent": 73, "daylight_through_a_10_nm_film_percent": 87, "width_of_hyperbolic_range_eV": 0.0, "absorption_of_a_small_sphere_in_water_um2_per_um3": {"400 to 700 nm": 4.7, "700 to 1350 nm": 21}, "mean_interband_ε2_from_800_to_2500_nm": 9.3}, "structure": {"cell": {"a": 6.839, "c": 6.364}, "sites": [["Zr", "4a", 0, 0, 0], ["Nb", "4a", 0, 0, 0.4985], ["O", "8b", 0, 0.2996, 0.5155], ["O", "8b", 0, 0.305, 0.0009]], "relaxed_in": "r²SCAN", "starting_structure": "a calculated one from the Alexandria database"}, "ground_state": {"method": "r²SCAN", "program": "dft", "energy_above_hull_meV_per_atom": 95, "magnetic_order": "ferromagnetic"}, "notes_on_the_results": {"notes": ["The free electrons' plasma energy is 1.53 eV (1.4 across c and 1.7 along c). The plasmon is given for light polarised along c, where the crystal conducts best. That polarisation's ε₁ first rises through zero at 0.55 eV, but with an ε₂ of 15 that is too damped to count as a plasmon. The lowest zero that is sharp, or has little loss, is the plasmon at 14.44 eV. By axis, the lowest plasmons are: 1.60 eV (a zero at 0.30 eV is too damped) across c and none under 8 eV (a zero at 0.55 eV is too damped) along c.", "Up to 8 eV, the mean ε₂ of the transitions between bands has a local peak of 5.9 at 6.1 eV. For light polarised along c, the ε₂ of the transitions between bands is already over 1 at 0.3 eV, the lowest energy that is looked at, so no onset is given. But it falls under 1 higher up. Counting only energies below 5 eV, it stays there longest from 2.43 eV, and that stretch ends at 4.38 eV. A clear window, in which it stays under 1 just above the plasmon, is looked for only where the plasmon lies under 5 eV.", "At 633 nm, by axis, ε is 2.1 + 0.73i across c and 3.0 + 3.2i along c. Depending on the polarisation, it reflects 5% across c and 17% along c, a contrast of 12 points.", "Between 0.5 and 5 eV, a small sphere of it in water absorbs with its most prominent peak at 1.37 eV, where its cross-section for each volume is 39 μm² per μm³ and ε is −2.3 + 2.2i for the polarisation that absorbs most. The sphere's plasmon needs ε₁ near −3.5 and a small ε₂.", "From 1.03 eV to 1.60 eV, ε₁ is negative for one polarisation and positive for another, and that is the widest of several such stretches. But to count as hyperbolic it has to be larger in size than ε₂ in both, and no such range is 0.05 eV wide. Within that stretch it comes nearest at 1.16 eV, where ε is −3.7 + 3.3i across c and 2.6 + 4.8i along c.", "The remaining notes are on the crystal's structure and ground state.", "Another structure of this formula, one from the Materials Project in space group C2/c, lies 15 meV per atom below the crystal."]}, "run_times": {"this_property": ["r²SCAN single point with independent-particle optics (12 atoms, 576 k-points, 68 empty bands, spin-polarised): 12 min on 16 vCPUs (Intel Xeon)."]}}